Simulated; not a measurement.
{"formula": "BiSb3Te6", "space_group": "R3m", "property": "vacancy", "of": {"defect": "Bi vacancy", "charge": 0}, "method": {"name": "r²SCAN+rVV10 supercell, relaxed in a fixed cell", "program": "dft", "known_error": "In 25 pure metals the vacancy's energy was 0.3 eV from the measured one on average and up to 1.1 eV off, and five vacancies other than O's in compounds with a gap were 0.2 to 1.1 eV too low; no alloy or metallic compound was checked, and of magnetic compounds only two oxides, whose O vacancies were 0.3 and 0.9 eV too high."}, "notes": ["It is in a supercell of 70 atoms that repeats every 11.4 Å.", "In the compound the chemical potential of Bi is at most its element's, and wherever it is lower, the vacancy costs less by as much.", "A hybrid might put the form with bonded anions lowest, since a functional without exact exchange favours holes that are spread out. HSE with 34.5% exact exchange and spin–orbit coupling puts the Te–Te pair of CdTe's Cd vacancy 0.52 eV under the tetrahedral form (Kavanagh et al., arXiv:2103.00984).", "This functional tends to spread holes that may really be localised, with a distortion and a deep level, and no starting structure was made to localise a single one.", "Only the neutral defect was calculated, though in a crystal with a gap a charged one may cost less.", "The values leave out spin–orbit coupling.", "The remaining notes are on the crystal's structure and ground state.", "The ground state's two gaps alone don't show whether spin–orbit coupling has inverted the bands.", "Without spin–orbit coupling, the gap in r²SCAN+rVV10 of a compound of Pb, Bi or Po can be far wider than the real one, as it is in PbTe and Bi₂Te₃.", "With spin–orbit coupling a gap in r²SCAN+rVV10 is usually too narrow, unless the bands are inverted, so it needn't be nearer the real one than the gap without."], "caution": "Some of these results are doubtful; see the notes after them.", "values": {"formation_energy_with_its_atom_put_in_its_element_eV": 1.49, "the_same_with_no_atom_moved_eV": 2.05, "element_as": "rhombohedral Bi (space group R-3m)", "change_of_net_moment_muB": null}, "structure": {"cell": {"a": 4.31, "c": 62.267}, "sites": [["Bi", "3a", 0, 0, 0], ["Sb", "3a", 0, 0, 0.1034], ["Sb", "3a", 0, 0, 0.4999], ["Sb", "3a", 0, 0, 0.6017], ["Te", "3a", 0, 0, 0.1937], ["Te", "3a", 0, 0, 0.2999], ["Te", "3a", 0, 0, 0.4097], ["Te", "3a", 0, 0, 0.6949], ["Te", "3a", 0, 0, 0.8017], ["Te", "3a", 0, 0, 0.9081]], "relaxed_in": "r²SCAN+rVV10", "starting_structure": "a calculated one from the Materials Project"}, "ground_state": {"method": "r²SCAN+rVV10", "program": "dft", "energy_above_hull_meV_per_atom": 0, "magnetic_order": "none"}, "notes_on_the_results": {"notes": ["The energy with no atom moved is rough, since it adds the gain by relaxing as found on the relaxation's coarser k-points.", "Relaxing moves the nearest atoms: 6 Te by up to 0.12 Å inwards.", "It has no moment in this cell, where both spins share an odd number of electrons equally, though a lone vacancy would have at least one unpaired. The crystal's gap in r²SCAN+rVV10 is 0.39 eV, and the vacancy leaves 3.0 holes in the valence band or near it. Electrons or holes crowd the band of so small a cell, and an estimate of that, 0.66 eV, has been taken off the energy. Even so, the vacancy's energy can lie 0.5 eV from a lone one's.", "The final run's finer k-points raised the vacancy's energy by 0.10 eV, which is included. A learned potential (PET-OMat) gave DFT its first guess, and found no other low minimum by pushing the atoms around this vacancy. Three further starting structures for DFT had a new bond between two of the vacancy's anions. Those gave no clearly lower form. Also relaxed: the same site from a starting structure with bonded anions, 0.61 eV higher (its largest move is Te's 1.06 Å and its shortest new contact is Te–Te at 2.82 Å)."]}, "run_times": {"this_property": ["The learned potential PET-OMat, relaxations of a supercell with a vacancy (69 atoms, 1 defect position): 38 s on 16 vCPUs (Intel Xeon).", "r²SCAN+rVV10 relaxation in a fixed cell, 5 runs (4 k-points): from 79 s (69 atoms, 5 steps) to 88 s (69 atoms, 7 steps) on 16 vCPUs (AMD EPYC), summing to 7.0 min.", "r²SCAN+rVV10 single point, 11 runs (69 atoms): from 45 s (4 k-points) to 2.9 min (24 k-points) on 16 vCPUs, summing to 17 min.", "r²SCAN+rVV10 single point, 2 runs (10 atoms): 13 s (28 k-points) and 65 s (168 k-points) on 4 vCPUs (Intel Xeon 6975P-C).", "Together these used 6.6 vCPU-hours.", "Its runs, timed or not, include those on the perfect crystal, but not any shared ones behind its element's energy."]}}